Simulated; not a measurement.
{"formula": "Sc2VPt9", "space_group": "P4/mmm", "property": "magnetic ground state among collinear orders", "method": {"name": "r²SCAN", "program": "dft", "known_error": "On metals of V to Ni other than oxides and halides in our tests, it told rightly whether a magnet has a net moment or is an antiferromagnet in 82 of 96, made strong magnets' net moments 14% too large on average, and gave moments to 13 of 22 that have no magnetic order. Its competing phases and elements may have used any of our builds. Put on one zero, their energies agreed within 0.13 meV per atom in nine of ten, but about one magnetic run in fifty ended in another state."}, "notes": ["The moments are spins alone, and a site's is that within a sphere whose radius is about 0.4 of its atom's shortest bond.", "A label such as Pt1 counts that element's sites, in the structure's order.", "The values with spin–orbit coupling rest on a further run, with no atom moved and the spins started along c. All the others leave it out.", "The polarisation is averaged over about 0.1 eV.", "Moments that are too large can reverse the polarisation's sign, as they do in iron.", "In our tests r²SCAN made most magnetic metals' net moments too large, a few by over half. A weak moment can be several times too large, and even a large one may not be real."], "caution": "Some of these results are doubtful; see the notes after them.", "values": {"magnetic_order": "ferromagnetic", "kind_of_order_is_decided_in_this_method": false, "net_moment_μB_per_formula_unit": 0.95, "magnetisation_T": 0.06, "site_moments_μB": {"V": 1.39, "Pt1": -0.1, "Pt3": -0.04, "Pt4": -0.06}, "spin_polarisation_at_fermi_level_percent": 18, "with_spin_orbit": {"sizes_of_spin_moments_μB": {"V": 1.33}, "net_spin_moment_μB_per_formula_unit": 0.75}, "without_it_on_the_same_k_points": {"sizes_of_spin_moments_μB": {"V": 1.33}, "net_spin_moment_μB_per_formula_unit": 0.74}, "list_of_orders": [{"order": "spins opposed in none of the V–V pairs at 3.94 Å and all at 11.90 Å", "energy_meV_per_magnetic_atom": -2.1}, {"order": "parallel spins", "energy_meV_per_magnetic_atom": 0}, {"order": "spins opposed in 1/4 of the V–V pairs at 3.94 Å and none at 11.90 Å", "energy_meV_per_magnetic_atom": 26}, {"order": "spins opposed in all of the V–V pairs at 3.94 Å and all at 11.90 Å", "energy_meV_per_magnetic_atom": 46}]}, "structure": {"cell": {"a": 3.943, "c": 11.896}, "sites": [["Sc", "2g", 0, 0, 0.3333], ["V", "1a", 0, 0, 0], ["Pt", "1c", 0.5, 0.5, 0], ["Pt", "2e", 0, 0.5, 0.5], ["Pt", "2h", 0.5, 0.5, 0.3302], ["Pt", "4i", 0, 0.5, 0.1599]], "relaxed_in": "r²SCAN", "starting_structure": "a calculated one from the Alexandria database"}, "ground_state": {"method": "r²SCAN", "program": "dft", "energy_above_hull_meV_per_atom": 0}, "notes_on_the_results": {"notes": ["By their coarse meshes of k-points, the list's energies can be several meV off.", "The magnetic order is undecided, since the lowest states are too close to rank with confidence. One of them has opposed spins and no net moment, and the values are for another.", "This is the lowest state found from eight collinear starts. The list's distances and energies, per V, are from rougher runs with fewer k-points, on the structure relaxed from parallel spins. With the full k-points, and relaxed only where that promised a gain, the best other state lies 2.0 meV per V higher. The list leaves out further states, from +47 up."]}}